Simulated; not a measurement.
{"formula": "Al2Mo3O12", "space_group": "P2_1/c", "property": "the electronic and static permittivities, Born charges and optical vibrations at Γ", "method": {"name": "the dielectric response, starting from the crystal as relaxed in r²SCANh", "program": "our DFT code", "in_general": "Perturbation theory gives the electronic permittivity and, except in most magnets, the Born charges. Where it can't take the ground state's functional, another stands in. Harmonic vibrations give the ions' part. Against measurements, r²SCAN's electronic permittivity was typically 5% off (HSE06's 2%), at worst 31% high or 66% low, and the top frequency 3%. Across 120 crystals, r²SCAN's static permittivity was typically 4% off below 20, and 21% above. Our DFT code gives the electrons' response and force constants. A repeat uses VASP. Our own scripts take slopes where runs give only forces or Berry phases, impose symmetry and sum rules, find the modes, and apply Gonze and Lee's formulas."}, "structure": {"cell": {"a": 15.416, "b": 9.037, "c": 15.379, "beta": 109.12}, "sites": [["Al", "4e", 0.0517, 0.0393, 0.1772], ["Al", "4e", 0.1848, 0.0278, 0.5665], ["Al", "4e", 0.3176, 0.5353, 0.4362], ["Al", "4e", 0.4215, 0.5223, 0.8122], ["Mo", "4e", 0.0178, 0.7469, 0.0151], ["Mo", "4e", 0.1331, 0.1231, 0.7742], ["Mo", "4e", 0.2178, 0.6252, 0.8648], ["Mo", "4e", 0.2552, 0.113, 0.1138], ["Mo", "4e", 0.3825, 0.6158, 0.2333], ["Mo", "4e", 0.4877, 0.2479, 0.4922], ["O", "4e", 0.008, 0.6094, 0.5879], ["O", "4e", 0.0175, 0.6833, 0.408], ["O", "4e", 0.0457, 0.4979, 0.2794], ["O", "4e", 0.0747, 0.125, 0.5022], ["O", "4e", 0.0961, 0.1918, 0.2645], ["O", "4e", 0.1197, 0.6494, 0.0658], ["O", "4e", 0.1272, 0.5964, 0.7617], ["O", "4e", 0.149, 0.0728, 0.1278], ["O", "4e", 0.1654, 0.0811, 0.6783], ["O", "4e", 0.1998, 0.5273, 0.9557], ["O", "4e", 0.2309, 0.1065, 0.8724], ["O", "4e", 0.2293, 0.6844, 0.3881], ["O", "4e", 0.2506, 0.2058, 0.5714], ["O", "4e", 0.2764, 0.5136, 0.537], ["O", "4e", 0.2927, 0.5683, 0.1339], ["O", "4e", 0.3208, 0.566, 0.8519], ["O", "4e", 0.3425, 0.0989, 0.2204], ["O", "4e", 0.3586, 0.5588, 0.3321], ["O", "4e", 0.3948, 0.6908, 0.7359], ["O", "4e", 0.4074, 0.1109, 0.9841], ["O", "4e", 0.4045, 0.6787, 0.4997], ["O", "4e", 0.4505, 0.1376, 0.3938], ["O", "4e", 0.4827, 0.5276, 0.2307], ["O", "4e", 0.4996, 0.6424, 0.9085]], "relaxed_in": "r²SCANh", "starting_structure": "a measured one from the Crystallography Open Database"}, "values": {"electronic_permittivity": null, "static_permittivity": null, "refractive_index": null, "birefringence": null, "lowest_optical_vibration_at_Γ_in_cm⁻¹": null, "highest_vibration_at_Γ_without_the_longitudinal_shift_in_cm⁻¹": null, "highest_vibration_at_Γ_with_the_longitudinal_shift_in_cm⁻¹": null}, "notes_on_the_results": {"notes": ["Permittivity: no result. This cell's response would need more memory than we allow."]}, "run_times": {"this_calculation": ["Our DFT code, r²SCANh DFPT Γ-point phonons with their ground state, out of memory (136 atoms, 2 k-points): 48 min on 32 vCPUs (AMD EPYC)."]}}